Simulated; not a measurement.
{"formula": "La2CoGaSn", "space_group": "P4/mmm", "property": "plasma frequency and Fermi velocity", "method": {"name": "r²SCAN", "program": "The DFT code and BoltzTraP2 26.3.1", "known_error": "In our tests on 28 metals, its plasma frequencies missed the measured ones by 13% in the median and were mostly too high, most of all in the magnets Fe and FeSn, at 1.7 and 2.6 times the measured."}, "notes": ["BoltzTraP2 interpolated the bands from 392 irreducible k-points. The sums over the Fermi surface are at 300 K, without spin–orbit coupling. The plasma frequency is Drude's, unscreened. All electrons are taken to have one mean free path λ, which isn't calculated. Correlations that make electrons heavier are left out.", "The remaining notes are on the crystal's structure and ground state.", "r²SCAN puts the magnetic metals Cr, Fe and Co too low in energy beside many of their compounds, so one that has been made can seem unstable, most of all where that element is among its competing phases."], "structure": {"cell": {"a": 5.244, "c": 4.643}, "sites": [["La", "2e", 0, 0.5, 0.5], ["Co", "1b", 0, 0, 0.5], ["Ga", "1a", 0, 0, 0], ["Sn", "1c", 0.5, 0.5, 0]], "relaxed_in": "r²SCAN", "starting_structure": "a calculated one from the Alexandria database"}, "values": {"plasma_frequency_eV": 3.12, "rms_fermi_velocity_1e5_m_per_s": 4.31, "resistivity_times_mean_free_path_1e-16_ohm_m2": 23.5, "lowest_plasma_frequency_eV": 2.82, "highest_plasma_frequency_eV": 3.26, "resistivity_times_mean_free_path_along_best_axis_1e-16_ohm_m2": 21.6, "resistivity_times_mean_free_path_along_worst_axis_1e-16_ohm_m2": 28.4}, "ground_state": {"method": "r²SCAN", "program": "dft", "energy_above_hull_meV_per_atom": 162, "magnetic_order": "none"}, "notes_on_the_results": {"notes": ["The plasma frequency is 3.26 eV in the ab plane and 2.82 along c, with a root mean square of 3.12. On their own k-mesh, these sums have 0.51 states per eV and atom at the Fermi level.", "The resistivity times λ is 21.6 × 10⁻¹⁶ Ω m² in the ab plane and 28.4 along c, with a harmonic mean of 23.5."]}, "run_times": {"this_property": ["r²SCAN single point with band energies, 4 runs (5 atoms, 360 k-points): from 7 s (bands at 70 k-points) to 24 s (bands at 320 k-points) on 4 vCPUs (AMD EPYC), summing to 56 s.", "r²SCAN single point with band energies (5 atoms, 360 k-points, bands at 392 k-points): 8 s on 16 vCPUs (AMD EPYC).", "BoltzTraP2, band interpolation and Boltzmann transport, 3 runs (5 atoms, 4 bands): from 3 s (70 irreducible k-points) to 7 s (392 irreducible k-points) on 4 vCPUs (Intel Xeon), summing to 14 s.", "Together these used 6.8 vCPU-minutes."]}}